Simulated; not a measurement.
{"formula": "MgMn4S6", "space_group": "P-1", "property": "band gap", "method": {"name": "HSE06, without phonons or spin–orbit coupling", "program": "dft", "known_error": "In our tests on 44 magnetic insulators of 3d metals, HSE06 missed the measured gap, mostly an edge of absorption, by 0.7 eV on average, and was usually too wide."}, "notes": ["Whether the gap is direct is judged in the zone of the magnetic cell, which is twice as large as the crystal's primitive cell and folds its bands.", "HSE06 can hold up moments and open a false gap in a compound that is really a metal, as many with one d electron or a mixed valence are.", "The remaining notes are on the crystal's structure and ground state.", "r²SCAN can give a metal moments that are too large, or that the real one lacks, and can choose the wrong order.", "r²SCAN's large moments on Mn made several metals' volumes over 5% too large in our tests."], "caution": "The crystal's structure or ground state is in some doubt; see the notes after the results.", "structure": {"cell": {"a": 6.11, "b": 6.129, "c": 6.807, "alpha": 63.76, "beta": 89.63, "gamma": 62.84}, "sites": [["Mg", "1a", 0, 0, 0], ["Mn", "2i", 0.1666, 0.6669, 0.5077], ["Mn", "2i", 0.351, 0.3063, 0.0277], ["S", "2i", 0.0911, 0.1604, 0.2558], ["S", "2i", 0.2476, 0.187, 0.7563], ["S", "2i", 0.4227, 0.5129, 0.2296]], "relaxed_in": "r²SCAN", "starting_structure": "a calculated one from the Materials Project"}, "values": {"band_gap_eV": 0.42, "gap_type": "indirect", "least_direct_gap_eV": 0.47}, "ground_state": {"method": "r²SCAN", "program": "dft", "energy_above_hull_meV_per_atom": 71, "band_gap_eV": 0.0, "magnetic_order": "antiferromagnetic", "kind_of_order_is_decided_in_this_method": false}, "notes_on_the_results": {"notes": ["The remaining notes are on the crystal's structure and ground state.", "The crystal's relaxation began in space group R-3 with 11 atoms in the primitive cell, and didn't keep that symmetry.", "The magnetic order is undecided, since the states that were compared may fill their orbitals differently.", "Against the structure on which the magnetic orders were first compared, the lowest one's relaxation strains the crystal by up to 4.4% and shifts atoms by up to 0.12 Å.", "The ground state's bands, in r²SCAN, touch or overlap only slightly, and that functional can close a real gap."]}, "run_times": {"this_property": ["HSE06 single point with band energies, 5 runs (22 atoms, 48 k-points, spin-polarised): from 76 s (bands at 15 k-points) to 97 s (bands at 8 k-points) on 32 vCPUs (AMD EPYC), summing to 7.1 min.", "PBEsol+U single point, 2 runs (22 atoms, 8 k-points, spin-polarised): 13 to 15 s each on 4 vCPUs (AMD EPYC).", "PBEsol+U search for the lowest filling of the orbitals (22 atoms, 8 k-points, spin-polarised, light settings): 18 s on 4 vCPUs (AMD EPYC).", "Together these used 3.8 vCPU-hours."]}}